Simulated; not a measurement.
{"formula": "Ca2CoRhN2", "space_group": "Pmmm", "property": "electric field gradients and quadrupole couplings", "method": {"name": "r²SCAN", "program": "dft", "known_error": "In our tests on 74 crystals, none a known magnet or with a U, 83 quadrupole couplings lay typically 10% from the measured ones, but small ones can be far off, and in four salts with nearly degenerate d orbitals Fe's Mössbauer splittings were mostly 1.6 to 3 times too large."}, "notes": ["The gradients are for atoms at rest. Vzz is the tensor's principal value of largest size. A coupling is the size of eQVzz/h, for the isotope's tabulated quadrupole moment Q (Stone, IAEA, INDC(NDS)-0833, 2021). A site's number counts its element's sites in the structure's order.", "The gradients are those of the magnetic state, whose order, uneven filling of the orbitals or slight distortion can give a site a gradient or an asymmetry that the structure's symmetry forbids. Where it makes a site's atoms differ, the largest is given. An NQR line leaves out the hyperfine field of that order, which would split it.", "The remaining notes are on the crystal's structure and ground state.", "r²SCAN can give a metal moments that are too large, or that the real one lacks, and can choose the wrong order."], "caution": "Some of these results are doubtful; see the notes after them.", "values": {"sites": {"Ca": {"Vzz_1e21_V_per_m2": 1.75, "asymmetry": 0.58, "isotope": "43Ca", "quadrupole_coupling_size_MHz": 1.72, "highest_NQR_line_MHz": 0.356}, "Co": {"Vzz_1e21_V_per_m2": -1.74, "asymmetry": 0.19, "Vzz_axis": "along a (towards a neighbouring N)", "isotope": "59Co", "quadrupole_coupling_size_MHz": 17.7, "highest_NQR_line_MHz": 3.78}, "Rh": {"Vzz_1e21_V_per_m2": -14.3, "asymmetry": 0.09}, "N1": {"Vzz_1e21_V_per_m2": -4.06, "asymmetry": 0.15, "isotope": "14N", "quadrupole_coupling_size_MHz": 2.0, "highest_NQR_line_MHz": 1.58}, "N2": {"Vzz_1e21_V_per_m2": -2.45, "asymmetry": 0.3, "isotope": "14N", "quadrupole_coupling_size_MHz": 1.21, "highest_NQR_line_MHz": 0.997}}}, "structure": {"cell": {"a": 3.557, "b": 3.74, "c": 7.014}, "sites": [["Ca", "2q", 0, 0, 0.2493], ["Co", "1f", 0.5, 0.5, 0], ["Rh", "1h", 0.5, 0.5, 0.5], ["N", "1d", 0.5, 0, 0.5], ["N", "1e", 0, 0.5, 0]], "relaxed_in": "r²SCAN", "starting_structure": "a calculated one from the Open Quantum Materials Database"}, "ground_state": {"method": "r²SCAN", "program": "dft", "energy_above_hull_meV_per_atom": 1, "magnetic_order": "antiferromagnetic"}, "notes_on_the_results": {"notes": ["By Löwdin's projections, Co's d orbitals hold 7.62 electrons, and dxy + dx²−y² − (dxz + dyz)/2 − dz² is +0.90, with z along the axis of Vzz. These counts move charge from anions to cations, so they compare only between sites with like neighbours, and to about 0.03 electron. A positive imbalance makes Vzz more positive, but uneven p orbitals, which aren't counted, often outweigh it.", "At Ca, Rh, N1 and N2, a coarser mesh of k-points may change the gradient by up to a quarter, or by 0.04 × 10²¹ V/m² where it is small.", "The remaining notes are on the crystal's structure and ground state.", "Without a U, r²SCAN may turn an insulating nitride with moments into a metal: in our tests HSE06 opened a gap of over 0.3 eV in 12 of 40 such metals."]}, "run_times": {"this_property": ["r²SCAN single point with electric field gradients, 2 runs (12 atoms, spin-polarised): 22 s (500 k-points) and 34 s (972 k-points) on 16 vCPUs (AMD EPYC).", "r²SCAN single point (12 atoms, 512 k-points, spin-polarised): 30 s on 16 vCPUs (AMD EPYC).", "Together these used 23 vCPU-minutes."]}}